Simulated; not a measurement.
{"formula": "PuPt3", "space_group": "Pm-3m", "property": "plasma frequency and Fermi velocity", "method": {"name": "r²SCAN", "program": "The DFT code and BoltzTraP2 26.3.1", "known_error": "In our tests on 28 metals, its plasma frequencies missed the measured ones by 13% in the median and were mostly too high, most of all in the magnets Fe and FeSn, at 1.7 and 2.6 times the measured."}, "notes": ["BoltzTraP2 interpolated the bands from 110 irreducible k-points. The sums over the Fermi surface are at 300 K, without spin–orbit coupling. The plasma frequency is Drude's, unscreened. All electrons are taken to have one mean free path λ, which isn't calculated. Correlations that make electrons heavier are left out.", "In reality an actinide's 5f bands are much changed by spin–orbit coupling and by correlation, which are left out, so these figures are only a rough guide wherever those bands reach the Fermi level.", "These are the figures of the magnetic order that is given, and can change much with that order.", "The remaining notes are on the crystal's structure and ground state.", "A partly filled 5f shell has several states in r²SCAN, and a calculation can end in one that is up to 0.1 eV per atom above the lowest, with another gap and another ranking of the magnetic orders. In our tests, r²SCAN's volumes for metals with moments on plutonium ran from 6% too small to 10% too large.", "The ground state's moments on plutonium are the spins alone, without the orbital moments that spin–orbit coupling brings. The real moments on plutonium, and their order, may be quite different, and in many such metals they vanish.", "DFT can miss strong correlation in the 5f bands of plutonium, so the real states at the Fermi level may be quite different.", "r²SCAN can give a metal moments that are too large, or that the real one lacks, and can choose the wrong order."], "caution": "The crystal's structure or ground state is in some doubt; see the notes after the results.", "values": {"plasma_frequency_eV": 3.5, "rms_fermi_velocity_1e5_m_per_s": 2.62, "resistivity_times_mean_free_path_1e-16_ohm_m2": 17.1, "spin_polarisation_of_current_percent": -36}, "structure": {"cell": {"a": 4.139}, "sites": [["Pu", "1a", 0, 0, 0], ["Pt", "3c", 0, 0.5, 0.5]], "relaxed_in": "r²SCAN", "starting_structure": "a measured one from the Crystallography Open Database"}, "ground_state": {"method": "r²SCAN", "program": "dft", "energy_above_hull_meV_per_atom": 0, "magnetic_order": "ferromagnetic"}, "notes_on_the_results": {"notes": ["The mean plasma frequency is 1.98 eV for the majority spin and 2.89 eV for the minority spin, which add in squares. In these sums the two spins have 1.17 and 0.05 states per eV and atom, with root-mean-square velocities of 1.51 and 10.9 × 10⁵ m/s. With one relaxation time, the current's spin polarisation is 36%, in favour of the minority spin.", "The remaining notes are on the crystal's structure and ground state.", "Learned potentials relaxed some other structures of this formula and put them higher, and DFT didn't calculate them, so one may still be lower."]}, "run_times": {"this_property": ["r²SCAN single point with band energies, 2 runs (4 atoms, 3,456 k-points, spin-polarised): 32 s (bands at 56 k-points) and 52 s (bands at 110 k-points) on 4 vCPUs (AMD EPYC).", "r²SCAN single point with band energies (4 atoms, 3,456 k-points, bands at 320 k-points, spin-polarised): 23 s on 16 vCPUs (AMD EPYC).", "BoltzTraP2, band interpolation and Boltzmann transport, 2 runs (4 atoms, 11 bands): 21 s (56 irreducible k-points) and 24 s (110 irreducible k-points) on 4 vCPUs (Intel Xeon).", "Together these used 15 vCPU-minutes."]}}